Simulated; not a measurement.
{"formula": "Ba2Bi2O2Se3", "space_group": "C2/m", "property": "Seebeck coefficient against doping and temperature", "of": {"carriers": "holes"}, "method": {"name": "Boltzmann equation at a constant relaxation time, on HSE06's bands with spin–orbit coupling, as our own script fitted them to its levels and r²SCAN's", "program": "The DFT code and BoltzTraP2 26.3.1", "known_error": "In our only tests with gaps over 1 eV in r²SCAN, on three oxides and TiCoSb, whose gaps reach 2.2 eV, it fell short of all 14 measured coefficients, typically by a third. Our checks add no k-points between the lines that a note describes, so a value can occasionally be off by several times what they show, above all where many bands cross near an edge, as in a supercell."}, "notes": ["Each mass is that of one parabolic band with as many holes and the same conductivity or Seebeck coefficient.", "The values without an axis are for grains of all orientations side by side. In so low a symmetry the axes are the conductivity's principal ones, which are found anew at each doping and temperature.", "While one sign of carrier conducts, the coefficient depends on how the relaxation time changes with energy, and not on its length. The second set of values has scattering in proportion to the density of states, which in doped crystals missed measurements by more, nearly always falling short, and sometimes had the wrong sign.", "The highest power factor is sought among the dopings of 10¹⁷ to 10²¹ per cm³ that give the coefficient the carriers' own sign, and leave the Fermi level within 0.5 eV of the gap.", "Doping only moves the Fermi level in the static crystal's bands, which is crude at 10²¹ per cm³. Phonon drag and polarons are left out, and whether the crystal can be so doped or so heated isn't calculated.", "The remaining notes are on the crystal's structure and ground state.", "Without spin–orbit coupling, the gap in r²SCAN+rVV10 of a compound of Pb, Bi or Po can be far wider than the real one, as it is in PbTe and Bi₂Te₃.", "With spin–orbit coupling a gap in r²SCAN+rVV10 is usually too narrow, so it needn't be nearer the real one than the gap without."], "structure": {"cell": {"a": 13.905, "b": 4.18, "c": 9.781, "beta": 123.6}, "sites": [["Ba", "4i", 0.0989, 0, 0.3963], ["Bi", "4i", 0.3135, 0, 0.8668], ["O", "4i", 0.3138, 0, 0.6543], ["Se", "2a", 0, 0, 0], ["Se", "4i", 0.3611, 0, 0.2709]], "relaxed_in": "r²SCAN+rVV10", "starting_structure": "a measured one from the Crystallography Open Database"}, "values": {"net_doping_per_cm3": [1e+18, 1e+19, 1e+20, 1e+21], "seebeck_coefficient_microvolt_per_K": {"300 K": [476, 286, 132, 43], "600 K": [597, 400, 216, 78], "900 K": [659, 462, 270, 103]}, "seebeck_coefficient_with_scattering_by_density_of_states_microvolt_per_K": {"300 K": [388, 199, 70, 12], "600 K": [502, 307, 135, 30], "900 K": [570, 374, 188, 49]}, "seebeck_coefficient_by_axis_microvolt_per_K": {"best conducting": {"300 K": [469, 279, 127, 42], "600 K": [590, 394, 211, 76], "900 K": [654, 456, 265, 101]}, "second": {"300 K": [495, 303, 141, 45], "600 K": [611, 414, 226, 81], "900 K": [668, 472, 279, 108]}, "third": {"300 K": [466, 276, 124, 40], "600 K": [585, 389, 206, 70], "900 K": [648, 450, 259, 95]}}, "conductivity_over_relaxation_time_1e18_per_ohm_m_s": {"300 K": [0.053, 0.53, 5.3, 42], "600 K": [0.051, 0.51, 4.9, 39], "900 K": [0.046, 0.45, 4.4, 36]}, "conductivity_over_relaxation_time_by_axis_1e18_per_ohm_m_s": {"best conducting": {"300 K": [0.086, 0.85, 8.1, 59], "600 K": [0.077, 0.76, 7.3, 56], "900 K": [0.067, 0.67, 6.5, 51]}, "second": {"300 K": [0.051, 0.52, 5.8, 52], "600 K": [0.055, 0.55, 5.6, 49], "900 K": [0.052, 0.52, 5.2, 45]}, "third": {"300 K": [0.023, 0.23, 2.1, 15], "600 K": [0.02, 0.2, 1.9, 14], "900 K": [0.017, 0.17, 1.6, 12]}}, "undoped_seebeck_coefficient_microvolt_per_K": {"900 K": 13}, "undoped_seebeck_coefficient_with_scattering_by_density_of_states_microvolt_per_K": {"900 K": 143}, "undoped_seebeck_coefficient_by_axis_microvolt_per_K": {"best conducting": {"900 K": -417}, "second": {"900 K": 914}, "third": {"900 K": 812}}, "undoped_conductivity_over_relaxation_time_1e18_per_ohm_m_s": {"900 K": 0.0019}, "undoped_conductivity_over_relaxation_time_by_axis_1e18_per_ohm_m_s": {"best conducting": {"900 K": 0.0037}, "second": {"900 K": 0.0014}, "third": {"900 K": 0.00039}}, "undoped_carriers_of_each_sign_per_cm3": {"900 K": 2.1e+16}, "fermi_level_below_the_valence_band_top_eV": {"300 K": [-0.07, 0.0, 0.09, 0.29], "600 K": [-0.21, -0.09, 0.05, 0.28], "900 K": [-0.38, -0.2, -0.01, 0.25]}, "conductivity_mass_in_electron_masses": {"300 K": [0.53, 0.53, 0.53, 0.68], "600 K": [0.56, 0.56, 0.57, 0.72], "900 K": [0.62, 0.62, 0.64, 0.78]}, "seebeck_mass_in_electron_masses": {"300 K": [0.88, 0.91, 1.1, 1.4], "600 K": [1.1, 1.1, 1.2, 1.3], "900 K": [1.2, 1.2, 1.2, 1.2]}, "highest_power_factor_over_relaxation_time_1e10_W_per_m_K2_s": {"300 K": 9.5, "600 K": 29, "900 K": 45}, "doping_at_that_power_factor_per_cm3": {"300 K": 2e+20, "600 K": 4e+20, "900 K": 5e+20}, "seebeck_coefficient_at_that_power_factor_microvolt_per_K": {"300 K": 107, "600 K": 128, "900 K": 155}, "gap_of_these_bands_eV": 1.42}, "ground_state": {"method": "r²SCAN+rVV10", "program": "dft", "energy_above_hull_meV_per_atom": 0, "magnetic_order": "none"}, "notes_on_the_results": {"notes": ["The bands are r²SCAN's, corrected by a fit to HSE06's own levels at 41 k-points. Near the edges the fit misses a point that is left out of it by about 2 meV, on average.", "The bands have a gap of 1.42 eV, against a gap of 1.19 eV in r²SCAN with spin–orbit coupling.", "Within 0.3 eV of their top, the valence bands have maxima at the zone-boundary point k = (1, 0, 0) (one valley) and at a point near k = (0, 0.25, 0.5) (2 valleys, 0.06 eV lower). Here k is in the reciprocal axes of the conventional cell. Valleys with a barrier of under 15 meV between them count as one. Where two bands cross, the interpolation can make the crossing look like a valley.", "The sums count the calculated bands' states within 1.2 eV of the band edges, with BoltzTraP2's limit on the Fermi function's argument (fd._FD_XMAX) set to 60. For the second set, our script finds the mean squared velocity at each energy in bins of 0.005 meV, on up to eight randomly shifted k-meshes.", "BoltzTraP2 interpolated the bands from 1,013 k-points that symmetry leaves distinct, and misses further points near the edges by about 1 meV. The crystal's lattice planes lie up to 8.1 Å apart, so each k-point near a band edge was put on a line of 12 across the zone, at right angles to those planes. As a check, the sums were repeated with lines of half as many, and with a Fourier series that is smoother from one line to the next, each time with other random shifts. That changes the given tables of Seebeck coefficients and conductivities by 1% or less, with a coefficient's size taken as at least 86 μV/K and at most 500.", "The undoped values hang on the gap, and the coefficient above all on the assumption that electrons and holes have the same relaxation time. At 900 K they hold only for a perfect crystal, since a real one's defects can outnumber so few carriers. At 300 and 600 K so few carriers cross the gap that they aren't given.", "The remaining notes are on the crystal's structure and ground state.", "The crystal's relaxation began in space group P2_1/c with 18 atoms in the primitive cell, and ended within 0.03 Å of the higher symmetry of space group C2/m."]}, "run_times": {"this_property": ["r²SCAN single point, 2 runs (9 atoms): 18 s (48 k-points) and 18 s (180 k-points) on 4 vCPUs.", "r²SCAN single point with band energies, 2 runs (9 atoms, 48 k-points): 11 s (bands at 20 k-points) and 25 s (bands at 90 k-points) on 4 vCPUs (AMD EPYC).", "r²SCAN+SOC single point with band energies, 7 runs (9 atoms, 48 k-points): from 9 s (bands at 6 k-points) to 33 s (bands at 128 k-points) on 16 vCPUs (AMD EPYC), summing to 2.5 min.", "Gaussian-process model of a hybrid's correction to the bands, 3 runs: 1 to 2 s each on 4 vCPUs (AMD EPYC), summing to 5 s.", "HSE06+SOC single point with band energies, 2 runs (9 atoms, 24 k-points, light settings): 74 s (bands at 12 k-points) and 84 s (bands at 18 k-points) on 16 vCPUs (AMD EPYC).", "r²SCAN+SOC single point with band energies, 5 runs (9 atoms, 48 k-points): from 23 s to 75 s (both of those: bands at 115 k-points) on 16 vCPUs (Intel Xeon), summing to 3.7 min.", "BoltzTraP2, band interpolation and Boltzmann transport, 3 runs (9 atoms, 5 bands): from 12 s (766 irreducible k-points) to 14 s (1,013 irreducible k-points) on 4 vCPUs (AMD EPYC), summing to 40 s.", "BoltzTraP2, band interpolation and search for valleys (9 atoms, 5 bands, 445 irreducible k-points): 5 s on 4 vCPUs (AMD EPYC).", "Together these used 2.5 vCPU-hours."]}}